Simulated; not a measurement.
{"formula": "Ca2Pd5Zn2Sb", "space_group": "P4/mbm", "property": "Bader charges", "method": {"name": "r²SCAN, with Bader's analysis of the density", "program": "our DFT code", "known_error": "In our tests on over 100 crystals, our DFT code's and VASP's mean charges of an element differed by 0.01 e in the median, and by about 0.3 e at most, in perchlorates, where our DFT code's match a calculation with all the electrons."}, "notes": ["Sites are numbered by element in the order of the structure's list, and are given only where an element's atoms differ by 0.05 e or more.", "A Bader charge is not an oxidation state: in a salt it's usually smaller, and in an alloy it also counts how the atoms share the space.", "Our own script averages the atoms' charges, and gives any maximum of the density on a bond between two like atoms of a non-metal or metalloid to those atoms.", "Electrons between the atoms, as in an electride, count as an atom's unless the density has a maximum there.", "The values leave out spin–orbit coupling."], "values": {"mean_charges_e": {"Ca": 1.4, "Pd": -0.63, "Zn": 0.17, "Sb": 0.04}, "charges_of_unlike_sites_e": {"Pd1": -0.71, "Pd2": -0.62}, "mean_basin_volumes_Å3": {"Ca": 13.0, "Pd": 20.8, "Zn": 13.1, "Sb": 22.9}}, "structure": {"cell": {"a": 9.782, "c": 3.746}, "sites": [["Ca", "4g", 0.1769, 0.6769, 0], ["Pd", "2c", 0, 0.5, 0.5], ["Pd", "8j", 0.0686, 0.2087, 0.5], ["Zn", "4g", 0.3807, 0.8807, 0], ["Sb", "2a", 0, 0, 0]], "relaxed_in": "r²SCAN", "starting_structure": "a calculated one from the Alexandria database"}, "ground_state": {"method": "r²SCAN", "program": "our DFT code", "energy_above_hull_meV_per_atom": 65, "magnetic_order": "none"}, "run_times": {"this_property": ["Our DFT code, r²SCAN single point with Bader charges (20 atoms, 252 k-points): 25 s on 16 vCPUs (Intel Xeon)."]}}